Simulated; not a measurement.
{"title": "SiH₃* + H* → SiH₂* + H₂(g), at an atom of a step's edge and a top atom bonded to it (C–SiH₃ and Si–H) on otherwise H-covered 4H-SiC(0001) with bilayer steps", "sort": "elimination from an adsorbed fragment", "process": "epitaxy on 4H-SiC from the vapour, or its doping, pretreatment or contamination", "equation": "SiH₃* + H* → SiH₂* + H₂(g)", "surface": "H-covered 4H-SiC(0001) with bilayer steps: the face that ends in Si, with a strip of the top bilayer, four zigzag chains wide, that runs along ⟨11-20⟩ and repeats every eight. The slab is two atomic layers thinner between the strips. The site is at the edge that ends in atoms with one dangling bond each. At the other edge, a top atom of Si is bonded to the lower terrace, and one of C bears two H. The terraces are far narrower than an off-axis wafer's, and only one of the polytype's two sorts of bilayer is on top. Each dangling bond bears H, except at the reacting site. The site is an atom of a step's edge and a top atom bonded to it (C and Si), of which the first bears SiH₃ and the second H. In the equation, * marks a group on the surface.", "series": [{"series": "elimination from an adsorbed fragment, as the site changes (reaction: SiH₃* + H* → SiH₂* + H₂(g); crystal: 4H-SiC; face: (0001) with bilayer steps; cover of the other sites: H)", "what_changes": "the site", "here": "at an atom of a step's edge and a top atom bonded to it (C–SiH₃ and Si–H)"}, {"series": "elimination from an adsorbed fragment, as the reaction changes (crystal: 4H-SiC; face: (0001) with bilayer steps; cover of the other sites: H; site: an atom of a step's edge and a top atom bonded to it)", "what_changes": "the reaction", "here": "SiH₃* + H* → SiH₂* + H₂(g), at an atom of a step's edge and a top atom bonded to it (C–SiH₃ and Si–H)"}, {"series": "elimination from an adsorbed fragment, as the face changes (reaction: SiH₃* + H* → SiH₂* + H₂(g); crystal: 4H-SiC; cover of the other sites: H; site: an atom of a step's edge and a top atom bonded to it)", "what_changes": "the face", "here": "(0001) with bilayer steps, at an atom of a step's edge and a top atom bonded to it (C–SiH₃ and Si–H)"}], "method": {"slab": "The slab has 6 atomic layers, and was built at the bulk's r²SCAN+rVV10 lattice constants. Its lowest two layers are held, as is the underside's ending of H. The top's reconstruction and cover were chosen, and weren't tested against others. For this record DFT relaxed all but the 96 held atoms of the slab's 227 (Si₈₁C₈₀H₆₆), in a periodic cell of 12.30 by 21.30 Å at 90° (2.62 nm²) that is 22.5 Å high.", "dft": "Plane-wave PAW DFT in our DFT code, with a cutoff of 510 eV (around which the plane waves fade out), the single k-point (0.25, 0.25), Gaussian smearing of 0.02 eV and a dipole correction. Each gas is one molecule in a box, at the same cutoff. Structures were converged on r²SCAN+rVV10's own forces, to 0.03 eV/Å unless a doubt says otherwise, by our optimiser, in which a learned potential only chooses the next point. Each energy is then a single point with a search for lower electronic states, magnetic ones included. The values in HSE06-D3(BJ), rev-vdW-DF2, RPBE and ωB97M-V are such single points on r²SCAN+rVV10's structures, and not those methods' own minima or saddles. RPBE has no dispersion term, so can put a state that dispersion binds, as it does a large adsorbed molecule, far too high.", "search": "Paths were searched with the potential PET-MAD (PET-MAD-S 1.6, learned from r²SCAN without spin), with D3(BJ) added. From 6 choices of reacting atoms it relaxed 95 poses with the bonds half made, tried to climb from 5 of them to saddles, and drove the bonds from 10 other starts, and found 14 paths, repeats included. The choices were of these sorts: the group's H leaves with the other site's H; the group's H leaves with the other site's H, and its Si atom bonds to that site. 3 of the lowest paths were then tried in DFT. The record gives one that runs downhill from the gas if there is one, and otherwise the lowest, preferring those without side reactions. Each saddle has a negative curvature in DFT, and was followed down on both sides. A lower path, or another reaction altogether, may exist.", "clusters": "A value “on a cluster” is the slab's in ωB97M-V, plus the named method's less ωB97M-V's on C5H18Si4, which is cut from each structure around the reacting atoms, with H on its 10 cut bonds. A gas is its own cluster. Those runs are our DFT code's, all-electron and scalar-relativistic, with the functionals in x2c-TZVPPall with added diffuse functions, and with no counterpoise correction. CCSD(T) is on restricted Hartree–Fock orbitals, with a frozen core and frozen natural orbitals, in x2c-TZVPPall, and MP2 adds the step to x2c-QZVPPall with diffuse functions, without extrapolating. Whatever the cluster leaves out, such as most of a molecule's binding by dispersion, stays the hybrid's. As a test of the cut, the change from r²SCAN+rVV10 to ωB97M-V in the barrier differs by 0.05 eV between cluster and slab, or 2% of that value.", "zero_point_terms": "They are harmonic, from the vibrations of 12 atoms at and around the reacting bonds, with all the others held. Each is for r²SCAN+rVV10's own states, and needn't suit a method whose value is between others."}, "known_errors": ["This sort of step hasn't been checked against measurements. Where 17 of our saddles' energies from the gas were set against experiments, mostly for small molecules on silicon and metals, r²SCAN+rVV10 was off by 0.38 eV on average (70% of their mean size), and too low in 16. On the same structures the error was 0.30 eV (55%) in rev-vdW-DF2, 0.28 eV (51%) in RPBE.", "In 94 random steps of this kind, a second search with two to four times the tries found a path more than 0.1 eV lower, or one with no barrier, in 6, where barriers averaged 1.0 eV. Six slower ones hadn't ended, and neither search can find a mechanism that wasn't among its routes.", "On our structures, mostly of non-metals, VASP's single points repeated 133 of r²SCAN+rVV10's barriers to 0.008 eV on average (1% of their mean size), and 159 reaction energies to 0.012 eV (1%). A finer k-mesh moved such values by under 0.01 eV on average (under 1%), and by 0.17 eV at most.", "Energies are electronic ones, extrapolated to no smearing, with no zero-point, thermal or entropy terms and no spin–orbit coupling. They hold for this slab and coverage, and the slab's size wasn't varied for this case."], "reacting_bonds": {"site_and_mechanism": "the group's H leaves with the other site's H", "bonds_to_form": ["H227–H223"], "bonds_to_break": ["Si224–H227", "Si15–H223"]}, "outcome": "One saddle was found on the path.", "values": [{"quantity": "barrier", "definition": "The energy of the saddle less that of the path's start.", "eV": {"r²SCAN+rVV10": 3.11, "CCSD(T) on a cluster": 3.48, "HSE06-D3(BJ)": 3.15, "rev-vdW-DF2": 3.01, "RPBE": 2.92, "ωB97M-V": 3.45}, "agreement": "The slab's 4 methods with dispersion span 0.44 eV, or 14% of r²SCAN+rVV10's value.", "zero_point_term_to_add_eV": {"r²SCAN+rVV10": -0.13}}, {"quantity": "reverse barrier", "definition": "The energy of the saddle less that of the path's end.", "eV": {"r²SCAN+rVV10": 1.25, "CCSD(T) on a cluster": 1.49, "HSE06-D3(BJ)": 1.23, "rev-vdW-DF2": 1.28, "RPBE": 1.41, "ωB97M-V": 1.43}, "agreement": "The slab's 4 methods with dispersion span 0.20 eV, or 16% of r²SCAN+rVV10's value.", "zero_point_term_to_add_eV": {"r²SCAN+rVV10": 0.02}}, {"quantity": "reaction energy", "definition": "The energy of the products apart less that of the surface before the step. It's negative where the step releases energy. The surface after was relaxed from this path's end, and may not be in its lowest form.", "eV": {"r²SCAN+rVV10": 1.85, "CCSD(T) on a cluster": 1.97, "HSE06-D3(BJ)": 1.93, "rev-vdW-DF2": 1.74, "RPBE": 1.5, "ωB97M-V": 2.02}, "agreement": "The slab's 4 methods with dispersion agree on the sign, and span 0.28 eV, or 15% of r²SCAN+rVV10's value. RPBE, without dispersion, has the same sign as r²SCAN+rVV10.", "zero_point_term_to_add_eV": {"r²SCAN+rVV10": -0.19}}, {"quantity": "reaction energy before anything leaves", "definition": "The energy of the path's end less that of the surface before the step.", "eV": {"r²SCAN+rVV10": 1.83, "CCSD(T) on a cluster": 1.93, "HSE06-D3(BJ)": 1.87, "rev-vdW-DF2": 1.7, "RPBE": 1.5, "ωB97M-V": 1.97}, "agreement": "The slab's 4 methods with dispersion agree on the sign, and span 0.27 eV, or 15% of r²SCAN+rVV10's value. RPBE, without dispersion, has the same sign as r²SCAN+rVV10.", "zero_point_term_to_add_eV": {"r²SCAN+rVV10": -0.14}}, {"quantity": "desorption energy of what leaves", "definition": "The energy of the products apart less that of the path's end. It includes the surface's relaxation afterwards, and no barrier to it was searched for.", "eV": {"r²SCAN+rVV10": 0.03, "CCSD(T) on a cluster": 0.04, "HSE06-D3(BJ)": 0.06, "rev-vdW-DF2": 0.04, "RPBE": -0.01, "ωB97M-V": 0.05}, "agreement": "The slab's 4 methods with dispersion agree on the sign, and span 0.03 eV.", "zero_point_term_to_add_eV": {"r²SCAN+rVV10": -0.05}}], "rate_constants": {"about": "log₁₀ of rates in s⁻¹ over one saddle at one site, by harmonic transition-state theory. Each takes its method's energies, and r²SCAN+rVV10's quantum vibrations of the atoms that the zero-point terms cover, with those under 50 cm⁻¹ raised to that. The spread is that of the methods with dispersion. It isn't the whole error, since tunnelling, other paths, anharmonic motion and the other atoms' entropy are left out. None is given where a barrier is too low for the theory, or from a molecule that the method binds by under 3kT. They haven't been checked against measurements, and aren't rates of growth or etching.", "tables": [{"of": "From the path's start over the saddle.", "rates": [{"celsius": 1100, "log10_per_second": {"r²SCAN+rVV10": 2.3, "CCSD(T) on a cluster": 1.0, "HSE06-D3(BJ)": 2.2, "rev-vdW-DF2": 2.7, "RPBE": 3.0, "ωB97M-V": 1.1}, "spread_in_decades": 1.7}, {"celsius": 1350, "log10_per_second": {"r²SCAN+rVV10": 4.1, "CCSD(T) on a cluster": 3.0, "HSE06-D3(BJ)": 4.0, "rev-vdW-DF2": 4.4, "RPBE": 4.7, "ωB97M-V": 3.0}, "spread_in_decades": 1.4}, {"celsius": 1600, "log10_per_second": {"r²SCAN+rVV10": 5.4, "CCSD(T) on a cluster": 4.4, "HSE06-D3(BJ)": 5.3, "rev-vdW-DF2": 5.7, "RPBE": 5.9, "ωB97M-V": 4.5}, "spread_in_decades": 1.3}]}]}, "states": {"about": "All of these are r²SCAN+rVV10's, unless a key names another method. An atom's number is its place in the cell, and a bonded neighbour is any atom within about 1.3 times the sum of the covalent radii, which at a saddle can be a mere contact. Energies count from the surface before the step, with any arriving gas far away. An imaginary wavenumber is from DFT's curvature along a direction that the optimiser's model gave, so its size is a lower limit. Stiff vibrations are the harmonic ones above 1300 cm⁻¹, of the atoms around the reacting bonds alone. Bader's charges are left out where their basins were doubtful, and on a slab with covalent bonds between like atoms, where their signs can mislead. Löwdin's are on another scale, and are too positive by the electrons that their orbitals miss, as their mean shows. A slab's gap and edges are those of the whole thin slab at its k-points, surface states and underside included, so they aren't the material's own. Those points omit Γ, so they can overstate even the slab's gap, and serve only to compare states. Where a molecule has no bound empty level, its LUMO is a state of its box. The dipole is the whole cell's, and is positive where its positive end is on top.", "in_order": [{"state": "the surface before the step", "is": "a minimum", "energy_eV": 0.0, "lengths_Å": {"H227–H223": 3.31, "Si224–H227": 1.48, "Si15–H223": 1.49}, "stiff_vibrations_per_cm": [2178, 2180, 2230, 2235, 2241, 3015], "bonded_neighbours_Å": {"Si15": "H223 1.49, C27 1.87, C31 1.87, C30 1.89", "H223": "Si15 1.49", "Si224": "H225 1.48, H227 1.48, H226 1.48, C30 1.91", "H227": "Si224 1.48"}, "loewdin_charges_e": {"Si15": 0.96, "H223": -0.1, "Si224": 0.67, "H227": -0.09, "mean of all atoms": 0.04}, "gap_eV": {"r²SCAN+rVV10": 3.34, "HSE06-D3(BJ)": 3.96}, "band_edges_from_the_vacuum_eV": {"r²SCAN+rVV10": {"highest_filled": -5.98, "lowest_empty": -2.64}, "HSE06-D3(BJ)": {"highest_filled": -6.36, "lowest_empty": -2.4}}, "dipole_e_Å": -2.43}, {"state": "the path's start", "is": "a minimum", "energy_eV": -0.04, "lengths_Å": {"H227–H223": 2.35, "Si224–H227": 1.49, "Si15–H223": 1.49}, "stiff_vibrations_per_cm": [2172, 2187, 2203, 2209, 2290, 3009], "bonded_neighbours_Å": {"Si15": "H223 1.49, C31 1.88, C27 1.88, C30 1.90", "H223": "Si15 1.49", "Si224": "H225 1.47, H227 1.49, H226 1.49, C30 1.91", "H227": "Si224 1.49"}, "loewdin_charges_e": {"Si15": 0.97, "H223": -0.1, "Si224": 0.68, "H227": -0.09, "mean of all atoms": 0.04}, "gap_eV": {"r²SCAN+rVV10": 3.35, "HSE06-D3(BJ)": 3.97}, "dipole_e_Å": -2.43}, {"state": "the saddle", "is": "a saddle", "energy_eV": 3.07, "lengths_Å": {"H227–H223": 0.91, "Si224–H227": 2.27, "Si15–H223": 1.83}, "angles_deg": {"Si224–H227–H223": 157, "Si15–H223–H227": 69}, "imaginary_wavenumber_per_cm": 998, "stiff_vibrations_per_cm": [1551, 2143, 2168, 2188, 2199, 3031], "bonded_neighbours_Å": {"Si15": "H227 1.73, H223 1.83, C30 1.84, C31 1.85, C27 1.89, Si224 2.50", "H223": "H227 0.91, Si15 1.83", "Si224": "H225 1.49, H226 1.49, C30 1.96, Si15 2.50", "H227": "H223 0.91, Si15 1.73"}, "loewdin_charges_e": {"Si15": 1.11, "H223": -0.03, "Si224": 0.29, "H227": 0.13, "mean of all atoms": 0.04}, "gap_eV": {"r²SCAN+rVV10": 2.4, "HSE06-D3(BJ)": 2.91}, "dipole_e_Å": -2.39}, {"state": "the path's end", "is": "a minimum", "energy_eV": 1.83, "lengths_Å": {"H227–H223": 0.74, "Si224–H227": 3.66, "Si15–H223": 4.29}, "stiff_vibrations_per_cm": [2176, 2201, 2249, 3027, 4397], "bonded_neighbours_Å": {"Si15": "C31 1.88, C27 1.88, C30 1.90, Si224 2.26", "H223": "H227 0.74", "Si224": "H226 1.48, H225 1.48, C30 1.91, Si15 2.26", "H227": "H223 0.74"}, "loewdin_charges_e": {"Si15": 0.79, "H223": 0.04, "Si224": 0.55, "H227": 0.03, "mean of all atoms": 0.04}, "gap_eV": {"r²SCAN+rVV10": 3.2, "HSE06-D3(BJ)": 3.79}, "dipole_e_Å": -2.34, "other_bonds_since_the_reactants": "Si15–Si224 formed"}, {"state": "the surface after the step", "is": "a minimum", "stiff_vibrations_per_cm": [2177, 2201, 2250, 3026], "bonded_neighbours_Å": {"Si15": "C31 1.88, C27 1.88, C30 1.90, Si224 2.25", "Si224": "H226 1.48, H225 1.48, C30 1.91, Si15 2.25"}, "loewdin_charges_e": {"Si15": 0.8, "Si224": 0.55, "mean of all atoms": 0.04}, "gap_eV": {"r²SCAN+rVV10": 3.19, "HSE06-D3(BJ)": 3.78}, "band_edges_from_the_vacuum_eV": {"r²SCAN+rVV10": {"highest_filled": -5.79, "lowest_empty": -2.59}, "HSE06-D3(BJ)": {"highest_filled": -6.12, "lowest_empty": -2.34}}, "dipole_e_Å": -2.34, "other_bonds_since_the_reactants": "Si15–Si224 formed"}, {"state": "the leaving gas", "is": "a molecule of H₂", "lengths_Å": {"H227–H223": 0.74}, "stiff_vibrations_per_cm": [4432], "bonded_neighbours_Å": {"H223": "H227 0.74", "H227": "H223 0.74"}, "loewdin_charges_e": {"H223": 0.04, "H227": 0.04, "mean of all atoms": 0.04}, "homo_lumo_gap_eV": {"r²SCAN+rVV10": 10.91, "HSE06-D3(BJ)": 11.49}}]}, "structures": {"about": "Positions in Å of the reacting groups and the atoms that hold them, with the vacuum along +z. The slab is periodic in its plane, so two bonded atoms may be printed a cell apart. The minima and saddles are r²SCAN+rVV10's.", "the path's start": "Si15 6.15 8.74 12.76; C27 6.15 6.98 12.11; C30 4.61 9.70 12.21; C31 7.68 9.63 12.13; H223 6.18 8.66 14.24; Si224 4.53 11.17 13.44; H225 4.77 12.53 12.95; H226 3.18 11.19 14.08; H227 5.52 10.91 14.51", "the saddle": "Si15 6.14 8.80 12.69; C27 6.15 7.00 12.14; C30 4.59 9.64 12.15; C31 7.70 9.64 12.13; H223 6.62 8.19 14.35; Si224 4.98 10.77 13.70; H225 5.34 12.18 13.39; H226 3.71 10.87 14.48; H227 6.22 9.01 14.41", "the path's end": "Si15 6.16 8.77 12.71; C27 6.16 6.97 12.17; C30 4.59 9.66 12.14; C31 7.71 9.63 12.08; H223 6.06 7.43 16.78; Si224 5.13 10.47 13.79; H225 5.91 11.73 13.75; H226 4.08 10.55 14.82; H227 6.09 7.90 16.20"}, "run_times": ["relaxations with the learned potential PET-MAD and D3(BJ) (227 atoms): 57 s on 8 vCPUs (Intel Xeon).", "search for the step's paths with the learned potential PET-MAD and D3(BJ) (227 atoms): 3,706 s on 16 vCPUs (AMD EPYC).", "r²SCAN+rVV10 relaxation in our DFT code, with the learned potential PET-MAD choosing the steps, 2 runs (225 to 227 atoms): 88 to 226 s each on 16 vCPUs (AMD EPYC, Intel Xeon).", "r²SCAN+rVV10 single point in our DFT code, with a search for lower electronic states, 6 runs (225 to 227 atoms): 183 to 861 s each on 16 vCPUs (AMD EPYC, AMD EPYC 9R45, Intel Xeon).", "r²SCAN+rVV10 search for saddles and their ends in our DFT code, with the learned potential PET-MAD choosing the steps (227 atoms): 16,439 s on 16 vCPUs (Intel Xeon).", "r²SCAN+rVV10 relaxation of a molecule in our DFT code, with the learned potential PET-MAD choosing the steps (2 atoms): 18 s on 8 vCPUs (Intel Xeon).", "r²SCAN+rVV10 single point of a molecule in our DFT code, with a search for lower electronic states (2 atoms): 26 s on 8 vCPUs (Intel Xeon).", "rev-vdW-DF2 single point of a molecule in our DFT code, with a search for lower electronic states (2 atoms): 16 s on 8 vCPUs (Intel Xeon).", "RPBE single point of a molecule in our DFT code, with a search for lower electronic states (2 atoms): 8 s on 8 vCPUs (Intel Xeon).", "HSE06-D3(BJ) single point of a molecule in our DFT code, with a search for lower electronic states (2 atoms): 14 s on 8 vCPUs (Intel Xeon).", "ωB97M-V single point of a molecule in our DFT code, with a search for lower electronic states (2 atoms): 46 s on 8 vCPUs (Intel Xeon).", "rev-vdW-DF2 single point in our DFT code, with a search for lower electronic states (227 atoms): 90 s on 16 vCPUs (AMD EPYC 9R45).", "RPBE single point in our DFT code, with a search for lower electronic states (227 atoms): 292 s on 16 vCPUs (Intel Xeon).", "HSE06-D3(BJ) single point in our DFT code, with a search for lower electronic states (227 atoms): 1,278 s on 16 vCPUs (Intel Xeon).", "a run of our DFT code that needed more memory, 2 runs (225 to 227 atoms): 1,064 to 1,217 s each on 16 vCPUs (AMD EPYC).", "ωB97M-V single point in our DFT code, with a search for lower electronic states (227 atoms): 3,483 s on 32 vCPUs (AMD EPYC 9755).", "rev-vdW-DF2 single points on 4 structures in our DFT code, with a search for lower electronic states (227 atoms): 441 s on 16 vCPUs (AMD EPYC).", "RPBE single points on 4 structures in our DFT code, with a search for lower electronic states (227 atoms): 392 s on 16 vCPUs (AMD EPYC).", "HSE06-D3(BJ) single points on 4 structures in our DFT code, with a search for lower electronic states (227 atoms): 4,726 s on 16 vCPUs (Intel Xeon).", "ωB97M-V single points on 4 structures in our DFT code, with a search for lower electronic states (227 atoms): 15,720 s on 32 vCPUs (Intel Xeon).", "r²SCAN+rVV10 force constants by finite differences in our DFT code, 5 runs (225 to 227 atoms): 1,020 to 3,713 s each on 16 vCPUs (AMD EPYC, Intel Xeon).", "r²SCAN+rVV10 force constants by finite differences in our DFT code (2 atoms): 36 s on 8 vCPUs (Intel Xeon).", "single points of a molecule or a capped cluster in HSE06-D3(BJ), ωB97M-V, r²SCAN+rVV10, in a triple-zeta basis, in our DFT code, 6 runs (2 to 27 atoms): 5 to 31 s each on 8 vCPUs (AMD EPYC).", "CCSD(T) of a molecule or a capped cluster in a triple-zeta basis, with MP2 in a quadruple-zeta one, in our DFT code, 5 runs (25 to 27 atoms): 226 to 646 s each on 16 vCPUs (AMD EPYC, Intel Xeon, Intel Xeon 6975P-C).", "CCSD(T) of a molecule or a capped cluster in a triple-zeta basis, with MP2 in a quadruple-zeta one, in our DFT code (2 atoms): 5 s on 8 vCPUs (AMD EPYC)."]}